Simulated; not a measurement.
{"formula": "K7PbBi2B15O30", "space_group": "R32", "property": "surface energy and band edges", "of": {"face": "(0 2 -2 1)", "terminations": ["O (out of KO5), with B at 1.04 Å, BiO (out of BiO3) at 1.44 Å, half a plane of O at 1.68 Å, BO2 at 2.42 Å, O at 2.54 Å, O at 2.63 Å, K at 2.72 Å, K2B at 2.85 Å, O at 3.08 Å, O at 3.17 Å, B (out of BO2) at 3.25 Å and B at 3.49 Å beneath it as cut", "2 O (out of BO2), with K at 0.32 Å, B at 1.09 Å, B at 1.17 Å, O at 1.39 Å, half a plane of O at 1.54 Å, 2 O (out of BiO3) at 1.97 Å, 2 B at 2.59 Å, KO5 at 2.91 Å, KPbB2 at 3.15 Å, KO4 (out of KO5) at 3.42 Å and 2 B at 3.71 Å beneath it as cut"]}, "method": {"name": "r²SCAN on a slab", "program": "dft"}, "notes": ["The cut isn't flat, but goes round some atoms.", "The cut breaks 13.7 K–O (2.75 to 3.54 Å), 4.1 Bi–O (2.34 to 2.37 Å) and 2.1 Pb–O (2.57 Å) bonds per nm², for the two new faces together.", "The slab's two sides differ, so its energy and stress are their means, and any pair of numbers is in the order of the terminations.", "The slab is bare and stoichiometric. A learned potential (PET-OMat) chose its cut.", "The values leave out spin–orbit coupling.", "The remaining notes are on the crystal's structure and ground state.", "With spin–orbit coupling a gap in r²SCAN is usually too narrow, so it needn't be nearer the real one than the gap without."], "caution": "Some of these results are doubtful; see the notes after them.", "structure": {"cell": {"a": 13.327, "c": 15.397}, "sites": [["K", "3a", 0, 0, 0], ["K", "9d", 0.4878, 0, 0], ["K", "9e", 0.4721, 0, 0.5], ["Pb", "3b", 0, 0, 0.5], ["Bi", "6c", 0, 0, 0.265], ["B", "9d", 0.7485, 0, 0], ["B", "18f", 0.083, 0.557, 0.2839], ["B", "18f", 0.0971, 0.5634, 0.7993], ["O", "18f", 0.0094, 0.8186, 0.0771], ["O", "18f", 0.0185, 0.4952, 0.2117], ["O", "18f", 0.034, 0.5974, 0.3432], ["O", "18f", 0.0493, 0.1434, 0.6265], ["O", "18f", 0.0579, 0.1766, 0.1958]], "relaxed_in": "r²SCAN", "starting_structure": "a calculated one from the Materials Cloud three-dimensional crystals database, as copied in the data set Massive Atomic Diversity", "slab": {"atoms": 165, "thickness_A": 16.2, "surface_cell": {"a": 12.83, "b": 12.83, "gamma": 117.4}}}, "values": {"mean_surface_energy_J_per_m2": null, "ionisation_energy_eV": null, "electron_affinity_eV": null}, "ground_state": {"method": "r²SCAN", "program": "dft", "energy_above_hull_meV_per_atom": 19, "magnetic_order": "none"}, "notes_on_the_results": {"notes": ["As cut, the slab has an electric field inside, from a polar cut or from charge that passes between its sides, and it wasn't relaxed. Another termination of this face needn't have one. Such a field tilts a slab's levels, and makes its energy depend on its thickness. So its figures are unreliable, and none is given as a value.", "The remaining notes are on the crystal's structure and ground state.", "The ground state's band edges weren't searched for again with spin–orbit coupling, so its gap with that may be too wide.", "Without spin–orbit coupling, a wide gap in r²SCAN of an oxide of Bi is typically within about 10% of the measured edge of absorption."], "on_the_method": {"known_error": "None applies, since it gives no value."}}, "run_times": {"this_property": ["The learned potential PET-OMat, first guess at the structure, which DFT may not use (55 atoms): 17 s on 4 vCPUs (AMD EPYC).", "The learned potential PET-OMat, screening and relaxations of candidate slabs, 7 runs: from 9 s (at most 128 atoms) to 26 min (at most 200 atoms, 5 faces) on 16 vCPUs, summing to 58 min.", "r²SCAN single point, 17 runs: from 9 s (55 atoms, 3×3×3 k-mesh) to 9.6 min (165 atoms, 25 k-points, cell with vacuum) on 16 vCPUs, summing to 55 min.", "r²SCAN single point, 2 runs (55 atoms, 20 k-points): 27 to 32 s each on 4 vCPUs (AMD EPYC).", "r²SCAN relaxation in a fixed cell, 3 runs (cell with vacuum): from 53 s (110 atoms, 4 k-points, 8 steps) to 1.9 min (165 atoms, 4 k-points, 10 steps) on 16 vCPUs (AMD EPYC), summing to 4.4 min.", "r²SCAN single point with band energies, 2 runs: 11 s (55 atoms, 3×3×3 k-mesh, bands at 1 k-point) and 5.7 min (165 atoms, 6 k-points, bands at 12 k-points, cell with vacuum) on 16 vCPUs.", "r²SCAN single point with band energies (55 atoms, 2×2×2 k-mesh, bands at 1 k-point): 14 s on 4 vCPUs (AMD EPYC).", "HSE06 single point (55 atoms, 2×2×2 k-mesh): 27 s on 16 vCPUs (AMD EPYC).", "Together these used 33 vCPU-hours.", "These runs were for 6 cuts of its faces together."]}}